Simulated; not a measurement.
{"formula": "LiAlSiO4·H2O", "space_group": "Pna2_1", "property": "surface energy and band edges", "of": {"face": "(2 1 0)", "termination": "H, with AlO2H at 0.44 Å beneath it as cut"}, "method": {"name": "r²SCAN on a slab", "program": "dft"}, "notes": ["The cut parts a slightly buckled plane of atoms, and a face that ends in the whole plane can have very different values.", "The cut breaks 4.2 Al–O (1.74 to 1.75 Å) and 2.1 Li–O (1.92 Å) bonds per nm², besides 2.1 H···O (1.96 Å) hydrogen bonds, for the two new faces together.", "The slab is bare and stoichiometric. A learned potential (PET-OMat) chose its cut and starting positions, from which r²SCAN relaxed it, with its middle held.", "The remaining notes are on the crystal's structure and ground state.", "The gap in r²SCAN is typically 20 to 30% too narrow, by our tests."], "caution": "Some of these results are doubtful; see the notes after them.", "values": {"surface_energy_J_per_m2": null, "ionisation_energy_eV": null, "electron_affinity_eV": null}, "structure": {"cell": {"a": 10.466, "b": 8.123, "c": 4.961}, "sites": [["Li", "4a", 0.1908, 0.1859, 0], ["Al", "4a", 0.1548, 0.5853, 0.0062], ["H", "4a", 0.0188, 0.9529, 0.6235], ["H", "4a", 0.0254, 0.8307, 0.3738], ["Si", "4a", 0.1441, 0.3752, 0.5073], ["O", "4a", 0.0234, 0.0816, -0.0418], ["O", "4a", 0.0041, 0.6662, 0.0691], ["O", "4a", 0.1725, 0.399, 0.1866], ["O", "4a", 0.1839, 0.5449, 0.6639], ["O", "4a", 0.2306, 0.2247, 0.6223]], "relaxed_in": "r²SCAN", "starting_structure": "a calculated one from the Materials Project", "slab": {"atoms": 120, "thickness_A": 13.2, "surface_cell": {"a": 4.96, "b": 19.32, "gamma": 90.0}}}, "ground_state": {"method": "r²SCAN", "program": "dft", "energy_above_hull_meV_per_atom": 5, "magnetic_order": "none"}, "notes_on_the_results": {"notes": ["More than 3.5 Å below the face, neighbouring atoms move 0.8 Å against each other as the slab relaxes, so it may no longer be a piece of this crystal. So its figures are unreliable, and none is given as a value."], "on_the_method": {"known_error": "None applies, since it gives no value."}}, "run_times": {"this_property": ["The learned potential PET-OMat, first guess at the structure, which DFT may not use (40 atoms): 14 s on 4 vCPUs (AMD EPYC).", "The learned potential PET-OMat, screening and relaxations of candidate slabs, 4 runs: from 3.9 min (at most 128 atoms, 1 face) to 19 min (at most 128 atoms, 10 faces) on 16 vCPUs, summing to 41 min.", "r²SCAN relaxation in a fixed cell, 4 runs (cell with vacuum): from 21 s (40 atoms, 8 k-points, 10 steps) to 52 s (120 atoms, 4 k-points, 13 steps) on 16 vCPUs, summing to 2.1 min.", "r²SCAN single point, 5 runs: from 13 s (40 atoms, 60 k-points) to 42 s (120 atoms, 10 k-points, cell with vacuum) on 16 vCPUs, summing to 1.9 min.", "r²SCAN single point, 3 runs (40 atoms): from 22 s (6 k-points, cell with vacuum) to 26 s (45 k-points) on 4 vCPUs (Intel Xeon), summing to 71 s.", "r²SCAN single point with band energies (80 atoms, 15 k-points, bands at 22 k-points, cell with vacuum): 2.4 min on 16 vCPUs (Intel Xeon).", "r²SCAN single point with band energies, 2 runs (40 atoms, bands at 1 k-point): 19 s (18 k-points) and 23 s (30 k-points) on 4 vCPUs (Intel Xeon).", "HSE06 single point with band energies (40 atoms, 18 k-points, bands at 1 k-point): 23 s on 16 vCPUs (AMD EPYC).", "HSE06 single point (40 atoms, 6 k-points, cell with vacuum): 33 s on 16 vCPUs (Intel Xeon).", "Together these used 13 vCPU-hours.", "These runs were for 3 cuts of its faces together."]}}